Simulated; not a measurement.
{"formula": "ZnAu2F8", "space_group": "P2_1/c", "property": "spin–orbit splittings at the band edges", "method": {"name": "r²SCAN with spin–orbit coupling", "program": "dft", "known_error": "In our tests on 11 semiconductors with no atom heavier than tellurium, r²SCAN's split-off energies were typically 5% under the measured ones (in Carrier and Wei, arXiv:cond-mat/0403409), while its gaps are usually too narrow, and its spin splittings have had only one test against measurement (Sakano et al., arXiv:1205.3005)."}, "notes": ["The bands, and so the gap, were made self-consistent with spin–orbit coupling, with no atom moved.", "The crystal has an inversion, which with time reversal keeps every level twofold, so no band's spins are split.", "Coordinates of k are in the reciprocal axes of the conventional cell.", "The remaining notes are on the crystal's structure and ground state.", "In our tests on compounds of Rh, Ir, Pd, Pt or Au with oxygen or a halogen, the gap in r²SCAN was typically 30 to 50% narrower than HSE06's, which may itself be too wide."], "caution": "The crystal's structure or ground state is in some doubt; see the notes after the results.", "values": {"r²SCAN_gap_without_the_coupling_eV": 2.31, "r²SCAN_gap_with_the_coupling_eV": 2.22, "valence_top_at": "zone-boundary point k = (0, 0.5, 0.5)", "conduction_bottom_at": "zone-boundary point k = (0.5, 0, 0)", "valence_spin_splitting_meV": 0, "valence_spin_splitting_coefficient_α_eV_Å": 0, "conduction_spin_splitting_meV": 0, "conduction_spin_splitting_coefficient_α_eV_Å": 0}, "structure": {"cell": {"a": 5.516, "b": 5.509, "c": 10.774, "beta": 109.75}, "sites": [["Zn", "2a", 0, 0, 0], ["Au", "4e", 0.3673, 0.2053, 0.3369], ["F", "4e", 0.0675, 0.0993, 0.1915], ["F", "4e", 0.1654, 0.2048, 0.4562], ["F", "4e", 0.3291, 0.6899, 0.5197], ["F", "4e", 0.4355, 0.6994, 0.2781]], "relaxed_in": "r²SCAN", "starting_structure": "a measured one from the Crystallography Open Database"}, "ground_state": {"method": "r²SCAN", "program": "dft", "energy_above_hull_meV_per_atom": 0, "magnetic_order": "none"}, "notes_on_the_results": {"notes": ["Without the coupling, neither edge is a threefold level that lies clear of the other bands, so no split-off energy is given.", "The remaining notes are on the crystal's structure and ground state.", "Learned potentials relaxed some other structures of this formula and put them higher, and DFT didn't calculate them, so one may still be lower."]}, "run_times": {"this_property": ["r²SCAN+SOC single point with band energies (22 atoms, 36 k-points, with a search for the band edges over many further k-points): 19 min on 16 vCPUs (Intel Xeon)."]}}